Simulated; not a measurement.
{"formula": "Mg2CdZn2Se5", "space_group": "Imm2", "property": "piezoelectric response", "method": {"name": "r²SCAN+rVV10, from the Berry phases and stresses of strained cells, the Born charges and the vibrations at Γ, at 0 K, with the response to a field in r²SCAN", "program": "dft", "known_error": "In our tests of r²SCAN on three crystals like wurtzite, d₃₃ was 2 to 20% from the measured one, and a soft crystal's coefficients, or those whose electrons' and atoms' parts largely cancel, can be much further off."}, "notes": ["The coefficients are the independent ones of one domain, in Voigt's notation, with x along a and y in the plane of a and b. e is for a held strain, and d for a free crystal.", "The remaining notes are on the crystal's structure and ground state.", "The gap in r²SCAN+rVV10 is typically 20 to 30% too narrow, by our tests."], "caution": "Some of these results are doubtful; see the notes after them.", "structure": {"cell": {"a": 4.117, "b": 20.597, "c": 5.889}, "sites": [["Mg", "4d", 0, 0.2003, 0], ["Cd", "2a", 0, 0, 0.0048], ["Zn", "4d", 0, 0.4004, 0.0012], ["Se", "2b", 0, 0.5, 0.2264], ["Se", "4d", 0, 0.1029, 0.2706], ["Se", "4d", 0, 0.3035, 0.2442]], "relaxed_in": "r²SCAN+rVV10", "starting_structure": "a calculated one, made by putting other elements into a structure from the Materials Project or the Crystallography Open Database and relaxing it with the learned potential PET-OMat"}, "values": {"largest_longitudinal_e_C_per_m2": 0.21, "largest_longitudinal_d_pC_per_N": 3.5, "largest_shear_d_pC_per_N": 6.5, "size_of_hydrostatic_d_pC_per_N": 0.1, "largest_longitudinal_g_mV_m_per_N": 47.4, "largest_thickness_coupling_k2_percent": 0.6, "largest_shear_thickness_coupling_k2_percent": 1.7, "largest_clamped_film_e31f_C_per_m2": 0.19, "largest_harvesting_figure_GPa": 0.5, "e_C_per_m2": {"e15": -0.18, "e24": 0.19, "e31": -0.14, "e32": 0.16, "e33": 0.0}, "d_pC_per_N": {"d15": -6.5, "d24": 6.5, "d31": -2.4, "d32": 2.6, "d33": -0.2}, "elastic_constants_GPa": {"C11": 90.7, "C12": 31.0, "C13": 49.3, "C22": 91.0, "C23": 50.1, "C33": 76.0, "C44": 28.9, "C55": 28.4, "C66": 11.3}}, "ground_state": {"method": "r²SCAN+rVV10", "program": "dft", "energy_above_hull_meV_per_atom": 21, "magnetic_order": "none"}, "notes_on_the_results": {"notes": ["The longitudinal e is largest in size along (x, y, z) = (0.00, 0.82, 0.58), at +0.21 C/m². Of that, −0.65 comes from the electrons with the atoms held, and +0.86 from the atoms' shifts.", "A plate's most nearly longitudinal thickness vibration has a coupling k² of up to 0.6%, with the plate's normal along (x, y, z) = (0.00, 0.82, 0.57). Along it, the static permittivity with the cell held is 8.2, and the stiffness against stretching is 97 GPa. A shear thickness vibration's k² is up to 1.7%, with the normal along b. Its motion is along (x, y, z) = (0.00, 0.00, 1.00), with an e of 0.19 C/m² in size and a stiffness at zero field of 28.9 GPa. The static permittivity along that normal is 8.2.", "In a film that its substrate holds in the plane, the transverse coefficient e₃₁,f, which is the charge on its faces for a stretch in the plane, is up to 0.19 C/m² in size, with the film's normal along (x, y, z) = (0.00, 0.82, 0.58). With that normal, e₃₁,f is −0.19 C/m² for a stretch along (x, y, z) = (0.00, −0.58, 0.82), against −0.16 for one across that. Of the −0.19, +0.58 comes from the electrons with the atoms held, and −0.77 from the atoms' shifts. The harvesting figure e₃₁,f²/ε is up to 0.5 GPa, with the normal along (x, y, z) = (0.00, 0.82, 0.58), where the film's relative permittivity is 8.2.", "In size, the largest longitudinal d is 3.5 pC/N, along (x, y, z) = (0.00, 0.82, 0.57). The largest voltage coefficient g of a plate with electrodes on its faces, which is d over the free crystal's permittivity, both along its normal, is 47.4 mV m/N, along (x, y, z) = (0.00, 0.82, 0.57). The largest shear coefficient of any cut is 6.5 pC/N in size, with the field along a, and the shear in a plane that contains the field. The hydrostatic coefficient, which is the polarisation that an equal pressure on all sides gives, is 0.1 pC/N in size. For a field along the polar axis, in whichever sense gives the larger result, the least of the three principal strain coefficients is −2.4 pC/N.", "The electrons' and the atoms' parts largely cancel, so e and the figures that follow from it are rough."]}, "run_times": {"this_property": ["r²SCAN+rVV10 finite-difference Γ-point phonons with their ground state (10 atoms, 64 k-points): 4.5 min on 16 vCPUs (AMD EPYC).", "r²SCAN DFPT permittivity and Born charges with their ground state (10 atoms, 64 k-points, 256-point k-mesh for the field's response in a reduced basis): 4.9 min on 16 vCPUs (Intel Xeon).", "r²SCAN DFPT permittivity and Born charges with their ground state (10 atoms, 288 k-points, 1,792-point k-mesh for the field's response in a reduced basis): 11 min on 32 vCPUs (Intel Xeon).", "r²SCAN+rVV10 single point with Berry-phase polarisation, 7 runs (10 atoms, 8×8×8 k-mesh): 84 s to 2.4 min each on 16 vCPUs (AMD EPYC), summing to 13 min.", "Together these used 12 vCPU-hours."]}}